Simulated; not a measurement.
{"formula": "ZrCoSi2", "space_group": "Immm", "property": "Bader charges", "method": {"name": "r²SCAN, with Bader's analysis of the density", "program": "our DFT code", "known_error": "In our tests on over 100 crystals, our DFT code's and VASP's mean charges of an element differed by 0.01 e in the median, and by about 0.3 e at most, in perchlorates, where our DFT code's match a calculation with all the electrons."}, "notes": ["Sites are numbered by element in the order of the structure's list, and are given only where an element's atoms differ by 0.05 e or more.", "A Bader charge is not an oxidation state: in a salt it's usually smaller, and in an alloy it also counts how the atoms share the space.", "Our own script averages the atoms' charges, and gives any maximum of the density on a bond between two like atoms of a non-metal or metalloid to those atoms.", "Electrons between the atoms, as in an electride, count as an atom's unless the density has a maximum there.", "The remaining notes are on the crystal's structure and ground state.", "r²SCAN puts the magnetic metals Cr, Fe and Co too low in energy beside many of their compounds, so one that has been made can seem unstable, most of all where that element is among its competing phases."], "values": {"mean_charges_e": {"Zr": 1.62, "Co": -1.23, "Si": -0.2}, "charges_of_unlike_sites_e": {"Zr1": 1.69, "Zr2": 1.55, "Si1": -0.07, "Si2": -0.81, "Si3": 0.05}, "mean_basin_volumes_Å3": {"Zr": 13.5, "Co": 14.3, "Si": 15.2}}, "structure": {"cell": {"a": 3.862, "b": 8.102, "c": 14.879}, "sites": [["Zr", "4g", 0, 0.2324, 0], ["Zr", "4i", 0, 0, 0.2055], ["Co", "8l", 0, 0.2488, 0.3542], ["Si", "4i", 0, 0, 0.4182], ["Si", "4j", 0.5, 0, 0.0771], ["Si", "8l", 0, 0.3359, 0.2004]], "relaxed_in": "r²SCAN", "starting_structure": "a calculated one from the Alexandria database"}, "ground_state": {"method": "r²SCAN", "program": "our DFT code", "energy_above_hull_meV_per_atom": 34, "magnetic_order": "none"}, "run_times": {"this_property": ["Our DFT code, r²SCAN single point with Bader charges (16 atoms, 400 k-points): 26 s on 16 vCPUs (AMD EPYC)."]}}